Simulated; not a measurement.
{"formula": "Ca2Al3Si3O13", "space_group": "P2_1/m", "property": "relaxed structure and formation energy", "method": {"name": "r²SCAN", "program": "dft", "known_error": "On oxides and halides in our tests, it missed measured formation enthalpies by 0.07 eV per atom and volumes by 1% on average. Its competing phases and elements may have used any of our builds. Put on one zero, their energies agreed within 0.13 meV per atom in nine of ten, but about one magnetic run in fifty ended in another state."}, "notes": ["A learned potential took the relaxation's first steps, and DFT finished it. No distortion of lower symmetry was looked for, except any that an order of spins or orbitals brings, so the crystal may be unstable against one.", "The hull is built from a list of measured and predicted phases of these elements, in the same method. Most of those were relaxed by a learned potential and then loosely by DFT, which in a few left the potential's cell as it was.", "A label such as Ca1 counts that element's sites, in the structure's order.", "The formation energy is relative to fcc Ca, fcc Al, diamond Si and O₂ molecules.", "Our list of phases has no other structure of this formula, so none was compared.", "The relaxed crystal is itself among the listed phases, one from the Materials Project.", "Where the moments lie on non-metals, the gap in r²SCAN can be far narrower than a hybrid functional's.", "r²SCAN can choose the wrong magnetic order, or give one to a crystal that really has none."], "caution": "Some of these results are doubtful; see the notes after them.", "values": {"formation_energy_eV_per_atom": -3.126, "energy_above_hull_meV_per_atom": 68, "cohesive_energy_eV_per_atom": 6.26, "band_gap_eV": 0.57, "gap_is_direct": true, "least_direct_gap_eV": 0.57, "density_g_per_cm3": 3.34, "volume_Å3_per_atom": 10.73, "magnetic_order": "ferromagnetic", "kind_of_order_is_decided_in_this_method": false, "net_moment_μB_per_formula_unit": 1.0, "dimensions_of_bonding": 3, "is_polar": false, "nearest_neighbours_Å": {"Si–O": 1.57, "Al–O": 1.82, "Ca–O": 2.21}, "neighbours": {"Ca1": "10 O (6 at 2.28 to 2.51 and 4 at 2.96 to 3.06 Å)", "Ca2": "10 O (6 at 2.21 to 2.56 and 4 at 2.98 to 3.03 Å) [1 more O at 3.35 Å]", "Al1": "6 O (2 at 1.83, 2 at 1.85 and 2 at 1.94 Å) [AlO₆ octahedron, angles 84 to 96°]", "Al2": "6 O (2 at 1.83, 2 at 1.93 and 2 at 1.97 Å) [AlO₆ octahedron, angles 84 to 96°]", "Al3": "6 O (2 at 1.82, 2 at 1.91 and 2 at 2.22 Å) [AlO₆ octahedron, uneven bonds, angles 77 to 102°]", "Si1, Si2 and Si3": "4 O at 1.57 to 1.65 Å [SiO₄ tetrahedron, angles 105 to 115°]", "O1": "1 Si at 1.63 Å and 2 Al at 1.94 Å", "O2": "1 Si at 1.60 Å, 1 Al at 1.82 Å (Si–O–Al 147°) and 2 Ca at 3.03 Å", "O3": "1 Si at 1.65 Å, 2 Al at 1.97 Å and 1 Ca at 2.51 Å", "O4": "3 Al (1 at 1.82 and 2 at 1.83 Å)", "O5": "1 Si at 1.57 Å and 2 Ca at 2.21 and 2.28 Å", "O6": "2 Al at 1.85 Å (98° apart) and 1 Ca at 2.39 Å", "O7": "2 Si at 1.65 Å (148° apart) and 3 Ca (1 at 2.96 and 2 at 3.00 Å)", "O8": "1 Si at 1.63 Å, 1 Al at 1.83 Å (Si–O–Al 127°) and 1 Ca at 2.31 Å", "O9": "1 Si at 1.64 Å, 2 Al at 1.93 and 2.22 Å and 1 Ca at 2.43 Å", "O10": "1 Si at 1.64 Å, 1 Al at 1.91 Å (Si–O–Al 129°) and 2 Ca at 2.51 and 2.56 Å"}, "shortest_distances_of_other_pairs_Å": {"Al–Al": 2.8, "Al–Si": 3.09, "Ca–Si": 3.18, "Si–Si": 3.18, "Ca–Al": 3.21, "Ca–Ca": 3.81}, "lowest_mixture_of_other_formulas": [{"formula": "Ca3Al2Si3O12", "space_group": "Ia-3d", "share_of_atoms": 0.635, "formation_energy_eV_per_atom": -3.313, "structure_is_from": "the Materials Project"}, {"formula": "Al2SiO5", "space_group": "P-1", "share_of_atoms": 0.318, "formation_energy_eV_per_atom": -3.207, "structure_is_from": "the Materials Project"}, {"formula": "O2", "space_group": "C2/m", "share_of_atoms": 0.024, "formation_energy_eV_per_atom": -0.028, "structure_is_from": "the Materials Project"}, {"formula": "SiO2", "space_group": "P3_221", "share_of_atoms": 0.024, "formation_energy_eV_per_atom": -3.021, "structure_is_from": "the Materials Project"}], "energy_above_that_mixture_meV_per_atom": 68}, "structure": {"cell": {"a": 8.788, "b": 5.598, "c": 10.064, "beta": 114.48}, "sites": [["Ca", "2e", 0.1103, 0.25, 0.3604], ["Ca", "2e", 0.6602, 0.25, 0.0731], ["Al", "2a", 0, 0, 0], ["Al", "2d", 0.5, 0, 0.5], ["Al", "2e", 0.4362, 0.25, 0.7279], ["Si", "2e", 0.0828, 0.25, 0.7642], ["Si", "2e", 0.3679, 0.25, 0.1809], ["Si", "2e", 0.7901, 0.25, 0.4449], ["O", "2e", 0.1669, 0.25, 0.0805], ["O", "2e", 0.2779, 0.25, 0.8], ["O", "2e", 0.3923, 0.25, 0.353], ["O", "2e", 0.5678, 0.25, 0.6278], ["O", "2e", 0.8314, 0.25, 0.3073], ["O", "2e", 0.8498, 0.25, 0.958], ["O", "2e", 0.9749, 0.25, 0.5857], ["O", "4f", 0.0196, 0.02, 0.8261], ["O", "4f", 0.3085, 0.5053, 0.547], ["O", "4f", 0.4586, 0.0149, 0.148]], "relaxed_in": "r²SCAN", "before_relaxation": {"source": "a calculated one from the Alexandria database", "space_group": "P2_1/m", "cell": {"a": 8.858, "b": 5.676, "c": 10.139, "beta": 113.69}, "sites": [["Ca", "2e", 0.1132, 0.25, 0.3632], ["Ca", "2e", 0.6631, 0.25, 0.0728], ["Al", "2a", 0, 0, 0], ["Al", "2d", 0.5, 0, 0.5], ["Al", "2e", 0.4382, 0.25, 0.7317], ["Si", "2e", 0.0798, 0.25, 0.7597], ["Si", "2e", 0.3688, 0.25, 0.1799], ["Si", "2e", 0.7912, 0.25, 0.4451], ["O", "2e", 0.17, 0.25, 0.0777], ["O", "2e", 0.2748, 0.25, 0.7977], ["O", "2e", 0.3925, 0.25, 0.3519], ["O", "2e", 0.5629, 0.25, 0.6262], ["O", "2e", 0.8324, 0.25, 0.3059], ["O", "2e", 0.8554, 0.25, 0.9664], ["O", "2e", 0.9776, 0.25, 0.5818], ["O", "4f", 0.0117, 0.0235, 0.8208], ["O", "4f", 0.3061, 0.5077, 0.544], ["O", "4f", 0.4607, 0.0149, 0.1474]]}}, "notes_on_the_results": {"notes": ["Through its 10 O, Ca1 shares a face with 1 Ca, edges with 2 Ca, 5 Al and 6 Si, and corners with 2 Ca and 1 Si. Through its 10 O, Ca2 shares a face with 1 Ca, edges with 2 Ca, 5 Al and 3 Si, and corners with 2 Ca and 3 Si. Through its 6 O, Al1 shares edges with 4 Ca and 2 Al, and corners with 4 Si. Through its 6 O, Al2 shares edges with 2 Ca and 4 Al, and corners with 4 Si. Through its 6 O, Al3 shares edges with 4 Ca and 2 Al, and corners with 5 Si. Through its 4 O, Si1 shares edges with 4 Ca, and corners with 1 Ca, 3 Al and 1 Si (Si–O–Si 148°). Through its 4 O, Si2 shares edges with 2 Ca, and corners with 2 Ca and 6 Al. Through its 4 O, Si3 shares edges with 3 Ca, and corners with 1 Ca, 4 Al and 1 Si (Si–O–Si 148°).", "The magnetic order is undecided, since the lowest states are too close to rank with confidence.", "The band gap is direct, at the zone-boundary point k = (0, 0, 0.5). Both edges of the gap belong to the minority spin. Here k is in the reciprocal axes of the conventional cell."]}, "run_times": {"relaxation_and_ground_state": ["The learned potential PET-MAD, first guess at the structure, which DFT may not use (42 atoms): 20 s on 4 vCPUs (Intel Xeon).", "r²SCAN single point, 15 runs: from 5 s (42 atoms, 32 k-points, light settings) to 70 s (84 atoms, 50 k-points, spin-polarised) on 16 vCPUs, summing to 4.4 min.", "r²SCAN relaxation (42 atoms, 50 k-points, spin-polarised, 8 steps): 68 s on 16 vCPUs (Intel Xeon).", "r²SCAN single point with band energies, 2 runs (42 atoms, 100 k-points, spin-polarised): 32 s (bands at 5 k-points) and 71 s (bands at 100 k-points) on 16 vCPUs.", "Together these used 2.0 vCPU-hours."]}}